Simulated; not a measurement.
{"formula": "CaLaCrVO6", "space_group": "Pc", "property": "effective masses", "method": {"name": "r²SCAN+U without spin–orbit coupling or phonons, as the bare bands' conductivity masses, averaged over each edge's carriers at 300 K", "program": "The DFT code and BoltzTraP2 26.3.1"}, "notes": ["A carrier's mass is the harmonic mean over directions.", "The distance to the next band is the least at one k-point, among the states within 0.1 eV of the edge.", "The moments are held in their order, which a real crystal may have lost at 300 K. Another order, even of nearly the same energy, can halve or double a heavy mass.", "Values are capped at 50 mₑ. A heavier mass is only rough, and the interpolation's noise can make it far too light.", "These masses can depend strongly on the U, and with the same U two codes differed by a quarter in one of our tests. Real carriers in such a crystal may hop as small polarons, which are left out.", "The remaining notes are on the crystal's structure and ground state.", "In our tests on oxides, the gap in r²SCAN with a U missed measured ones by 0.5 eV on average, and was about as often too wide as too narrow.", "r²SCAN+U can choose the wrong magnetic order, or give one to a crystal that really has none."], "caution": "Some of these results are doubtful; see the notes after them.", "values": {"electron_mass_mₑ": 6.5, "electron_masses_by_direction_mₑ": {"along b": 3.9, "along a": 5.1, "normal to the ab plane": "over 50"}, "electron_density_of_states_mass_mₑ": 9.2, "effective_density_of_conduction_states_at_300_K_per_cm3": 7.1e+20, "distance_to_the_next_conduction_band_of_its_spin_eV": 0.0, "hole_mass_mₑ": 18, "hole_masses_by_direction_mₑ": {"normal to the bc plane": 17, "along b": 18, "along c": 19}, "hole_density_of_states_mass_mₑ": 13, "effective_density_of_valence_states_at_300_K_per_cm3": 1.1e+21, "distance_to_the_next_valence_band_of_its_spin_eV": 0.0}, "structure": {"cell": {"a": 5.395, "b": 5.42, "c": 9.405, "beta": 124.64}, "sites": [["Ca", "2a", 0, 0.2127, 0], ["La", "2a", 0.4889, 0.2733, 0.4976], ["Cr", "2a", 0.7423, 0.2515, 0.2482], ["V", "2a", 0.2444, 0.2508, 0.7501], ["O", "2a", 0.0008, 0.4578, 0.7841], ["O", "2a", 0.0584, 0.0314, 0.2838], ["O", "2a", 0.4154, 0.4656, 0.2091], ["O", "2a", 0.4851, 0.0351, 0.72], ["O", "2a", 0.5637, 0.2613, 0.9982], ["O", "2a", 0.9312, 0.2325, 0.5005]], "relaxed_in": "r²SCAN+U (U = 1 eV on Cr and 1 eV on V)", "starting_structure": "a calculated one from the Materials Project"}, "ground_state": {"method": "r²SCAN+U", "program": "dft", "energy_above_hull_meV_per_atom": 11, "magnetic_order": "antiferromagnetic"}, "notes_on_the_results": {"notes": ["Electrons: 3.93 mₑ along b, 5.06 along a and 110 normal to the ab plane, with a harmonic mean of 6.50. Their density-of-states mass, with all bands and valleys, is 9.25 mₑ. Two bands of one spin meet at the edge.", "The gap of these bands, 1.20 eV, is well under HSE06's, 2.76, but HSE06 can overstate the gaps of such compounds, so either may be the nearer.", "The magnetic cell is twice as large as the crystal's primitive cell. That folds the bands, so the next band can be the same one, brought from another wavevector."], "on_the_method": {"known_error": "We have no test on magnets or on bands as narrow as its electrons' and holes', whose masses depend strongly on the functional and the U, and whose real carriers often hop as small polarons."}}, "run_times": {"this_property": ["r²SCAN+U single point with band energies, 6 runs (40 atoms, 96 k-points, spin-polarised): from 47 s (bands at 1 k-point) to 7.6 min (bands at 320 k-points) on 16 vCPUs (AMD EPYC), summing to 27 min.", "BoltzTraP2, band interpolation and Boltzmann transport (40 atoms, 12 bands, 358 irreducible k-points): 6 s on 4 vCPUs (AMD EPYC).", "Together these used 7.2 vCPU-hours."]}}